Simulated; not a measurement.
{"formula": "CsFe2Se3", "space_group": "Cmcm", "property": "altermagnetism and spin splitting", "method": {"name": "r²SCAN+rVV10", "program": "dft", "known_error": "Its classing of a given order agreed with a second analysis for all 137 antiferromagnets in our tests, so it is as sure as the calculated order and structure."}, "notes": ["The remaining notes are on the crystal's structure and ground state.", "Without a U, the gap in r²SCAN+rVV10 of a compound with moments on an open d shell can be several times too narrow.", "r²SCAN+rVV10 can choose the wrong magnetic order, or give one to a crystal that really has none."], "values": {"is_altermagnet": false, "largest_spin_moment_within_a_sphere_μB": 3.19, "best_other_order_less_best_altermagnet_meV_per_magnetic_atom": -2.1}, "measured": ["Measured: ordered moment 1.705 μB (single crystal, for Fe, 4 K, single-crystal neutron diffraction).", "Measured: ordered moment 1.77 μB (for Fe, 3 K, neutron powder diffraction).", "Measured: ordered moment 1.71 μB (for Fe, at 4 K, by neutron diffraction, on a single crystal)."], "structure": {"cell": {"a": 9.711, "b": 11.84, "c": 5.733}, "sites": [["Cs", "4c", 0, 0.1626, 0.25], ["Fe", "8e", 0.3615, 0, 0], ["Se", "4c", 0, 0.6225, 0.25], ["Se", "8g", 0.2295, 0.8874, 0.25]], "relaxed_in": "r²SCAN+rVV10", "starting_structure": "a calculated one from the Materials Project"}, "ground_state": {"method": "r²SCAN+rVV10", "program": "dft", "energy_above_hull_meV_per_atom": 0, "magnetic_order": "antiferromagnetic"}, "notes_on_the_results": {"notes": ["In the calculated order, spins are parallel out to 2.69 Å, and opposed in all of the Fe–Fe pairs at 2.87 Å and in all at 3.93 Å. The real crystal's pattern can be another.", "It isn't an altermagnet, since a translation takes one spin's atoms to the other's, which makes the two spins' bands the same at every k-point. Of the orders that were searched, the best altermagnet lies 2.1 meV per Fe higher. The two oppose about the same shares of the near pairs of spins, so a list of orders by those shares may show them as one."]}}